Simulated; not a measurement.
{"material": "amorphous Ba₀.₇Ti₀.₃O₁.₃ on 4H-SiC", "family": "amorphous insulators on GaN and silicon carbide", "design": {"channel": "4H-SiC", "host": "Ba", "guest": "Ti", "share": 0.3, "nitrogen": 0}, "what": "one cell of amorphous Ba₀.₇Ti₀.₃O₁.₃", "formula": "Ba28Ti12O52", "method": "Quenched from the melt with the learned potential PET-MAD, which also gave the vibrations, and relaxed with its cell in r²SCAN (our DFT code). The gap with vibrations is from one snapshot, so its difference from the gap at rest is noisy. A gap is at Γ. It passes over one filled level for every 20 anions, and up to as many empty ones that are spread over fewer than ten atoms. The optical permittivity is from r²SCAN in VASP.", "check_against_measurements": {"summary": "Barriers for holes were compared with 18 photoemission values from three groups, mostly of simple oxides on GaN. A change of insulator within one group's values was 0.63 eV off, against 1.03 eV for predicting no change, but among the metal oxides alone it was hardly better than predicting no change. Barriers for electrons failed the same check (1.6 eV off, no better than no change), and oxynitrides, the interface's own dipole and the other properties are unchecked.", "properties": {"barrier for holes": {"bar": "missed, with an error in a change of 0.63 eV, where 0.5 was allowed and predicting no change gives 1.03", "least_change_taken_as_resolved": "0.65 eV"}}, "failed": {"barrier for electrons": "an error in a change of 1.63 eV, against a bar of 0.50 and 1.60 for predicting no change"}}, "known_limit": "Against 12 measured cases on GaN and SiC, ten of this method's conduction edges were within about 0.8 eV, as often high as low. MgO's was about 3 eV too low, and that of an oxide of Al and Ti 1.5 eV too high. So a change in the barrier for electrons between insulators was no better than predicting none.", "caveats": ["By our own rule, a cell is partly crystallised if its cations' strongest Bragg peak is over half a perfect crystal's. Glassy ones have 0.15 to 0.4 of it, and some lie between.", "The hybrid's gaps of these glasses can miss those of real films by about 2 eV either way. Silica's is 9.9 eV against a measured 8.9 (Afanas'ev and Stesmans, 2000), and MgO's barriers on GaN are 2.3 eV for holes and 0.1 for electrons, against a measured 1.2 and 2.8 (Supardan and colleagues, 2019)."], "quench_ps": 13.8, "partly_crystallised": false, "density_g_cm3": 4.481, "optical_permittivity_zz": 3.289, "gap_ev": {"r2scan": 3.317, "hse06": 4.207, "dielectric_dependent_pbe0": 5.373, "dielectric_dependent_pbe0_with_vibrations": 5.263}, "cations": {"Ba": {"anions_around": 5.679, "median_bond_angstrom": 2.712}, "Ti": {"anions_around": 4.0, "median_bond_angstrom": 1.817}}, "largest_force_left_ev_angstrom": 0.043, "structure_from_learned_potential": {"lattice_angstrom": [[12.51, 0.0, 0.0], [0.0, 12.51, 0.0], [0.0, 0.0, 12.51]], "sites_fractional": [["Ba", 0.7932, 0.6817, 0.2355], ["Ti", 0.0946, 0.842, 0.9094], ["Ti", 0.2979, 0.6769, 0.6188], ["Ba", 0.1209, 0.0873, 0.4375], ["Ti", 0.5976, 0.6885, 0.0141], ["Ba", 0.7177, 0.5601, 0.5], ["Ba", 0.535, 0.5925, 0.7708], ["Ba", 0.8853, 0.8645, 0.4276], ["O", 0.7359, 0.1347, 0.3341], ["Ba", 0.4761, 0.9371, 0.7919], ["O", 0.99, 0.7797, 0.267], ["O", 0.911, 0.2047, 0.1717], ["Ba", 0.377, 0.43, 0.0684], ["Ti", 0.3748, 0.2752, 0.8302], ["O", 0.3181, 0.7687, 0.2316], ["O", 0.7756, 0.9092, 0.5923], ["O", 0.3984, 0.9672, 0.1293], ["Ba", 0.5253, 0.8082, 0.5143], ["O", 0.8434, 0.81, 0.7842], ["Ti", 0.358, 0.2657, 0.2835], ["Ba", 0.8453, 0.3503, 0.7742], ["O", 0.9718, 0.831, 0.9858], ["Ba", 0.3046, 0.4205, 0.5157], ["O", 0.2397, 0.9855, 0.5841], ["O", 0.4164, 0.3984, 0.3042], ["Ti", 0.5384, 0.3252, 0.6401], ["Ti", 0.7838, 0.78, 0.6566], ["O", 0.2756, 0.2668, 0.165], ["Ba", 0.0233, 0.5657, 0.6041], ["Ba", 0.6108, 0.1905, 0.9144], ["O", 0.6785, 0.593, 0.9373], ["Ba", 0.4021, 0.0879, 0.4933], ["O", 0.9211, 0.0771, 0.9577], ["Ba", 0.8874, 0.6443, 0.9028], ["O", 0.0276, 0.9421, 0.5613], ["O", 0.8695, 0.4174, 0.5634], ["Ti", 0.8738, 0.1536, 0.306], ["Ba", 0.6179, 0.3125, 0.3513], ["O", 0.2535, 0.5509, 0.6728], ["Ba", 0.0351, 0.9415, 0.1568], ["O", 0.6592, 0.7037, 0.6566], ["O", 0.0876, 0.3645, 0.5289], ["O", 0.5033, 0.6104, 0.0935], ["O", 0.8912, 0.5568, 0.0937], ["O", 0.7992, 0.2815, 0.9699], ["O", 0.6814, 0.7789, 0.0928], ["O", 0.6807, 0.494, 0.2831], ["O", 0.6568, 0.7199, 0.3846], ["O", 0.2669, 0.2438, 0.3958], ["O", 0.5515, 0.2375, 0.5276], ["Ba", 0.4949, 0.6119, 0.2974], ["Ba", 0.6826, 0.0916, 0.6172], ["O", 0.5174, 0.7613, 0.9188], ["Ba", 0.173, 0.7251, 0.372], ["O", 0.472, 0.3618, 0.891], ["O", 0.5204, 0.985, 0.6079], ["O", 0.4416, 0.9315, 0.3532], ["Ti", 0.1424, 0.896, 0.6326], ["Ti", 0.8455, 0.1643, 0.0411], ["O", 0.123, 0.5421, 0.3178], ["O", 0.4002, 0.7423, 0.6937], ["Ba", 0.072, 0.6266, 0.1342], ["O", 0.4727, 0.1765, 0.2815], ["O", 0.2546, 0.306, 0.898], ["O", 0.9309, 0.2082, 0.64], ["O", 0.8694, 0.7004, 0.5668], ["O", 0.1381, 0.7087, 0.8968], ["O", 0.1, 0.9159, 0.7745], ["O", 0.9485, 0.034, 0.3256], ["O", 0.9728, 0.5039, 0.7871], ["O", 0.5503, 0.4606, 0.5929], ["Ba", 0.2732, 0.104, 0.028], ["Ba", 0.0988, 0.359, 0.2892], ["O", 0.1698, 0.7541, 0.5913], ["O", 0.646, 0.2852, 0.7278], ["O", 0.9422, 0.2487, 0.3971], ["Ba", 0.9222, 0.0162, 0.7412], ["O", 0.6661, 0.0277, 0.816], ["Ba", 0.327, 0.7426, 0.0236], ["Ba", 0.1676, 0.4969, 0.8565], ["Ti", 0.9564, 0.3071, 0.5359], ["Ba", 0.7658, 0.9135, 0.9535], ["O", 0.4085, 0.138, 0.8727], ["O", 0.35, 0.6448, 0.4879], ["O", 0.3932, 0.3013, 0.6806], ["O", 0.7248, 0.0898, 0.071], ["Ba", 0.7359, 0.4465, 0.0881], ["O", 0.2102, 0.9739, 0.2849], ["O", 0.1845, 0.9091, 0.001], ["Ti", 0.3397, 0.9126, 0.2506], ["Ba", 0.5873, 0.0133, 0.2216], ["O", 0.2393, 0.5541, 0.0382]]}, "structure_after_r2scan": {"lattice_angstrom": [[12.592, -0.26, 0.163], [-0.26, 12.158, 0.053], [0.163, 0.053, 12.718]], "sites_fractional": [["Ba", 0.799, 0.7054, 0.2203], ["Ti", 0.0855, 0.8544, 0.9216], ["Ti", 0.3052, 0.6686, 0.6216], ["Ba", 0.1264, 0.1, 0.4628], ["Ti", 0.5886, 0.7019, 0.0225], ["Ba", 0.7328, 0.5568, 0.4908], ["Ba", 0.542, 0.5857, 0.7828], ["Ba", 0.8755, 0.8729, 0.431], ["O", 0.7369, 0.1025, 0.3148], ["Ba", 0.4589, 0.9378, 0.782], ["O", 0.9892, 0.7897, 0.2733], ["O", 0.917, 0.1724, 0.1533], ["Ba", 0.3761, 0.4337, 0.0686], ["Ti", 0.3782, 0.2842, 0.8291], ["O", 0.2764, 0.7697, 0.2229], ["O", 0.7791, 0.9018, 0.6045], ["O", 0.3914, 0.9598, 0.1295], ["Ba", 0.545, 0.7929, 0.5201], ["O", 0.8479, 0.7992, 0.7872], ["Ti", 0.3643, 0.264, 0.2847], ["Ba", 0.8595, 0.3247, 0.7756], ["O", 0.9605, 0.8639, 0.9905], ["Ba", 0.3294, 0.4186, 0.5146], ["O", 0.2485, 0.9921, 0.6012], ["O", 0.4261, 0.4009, 0.3017], ["Ti", 0.5458, 0.3248, 0.6307], ["Ti", 0.7945, 0.7662, 0.6604], ["O", 0.2762, 0.2674, 0.1735], ["Ba", 0.0296, 0.5517, 0.6036], ["Ba", 0.609, 0.1994, 0.907], ["O", 0.6796, 0.6105, 0.9562], ["Ba", 0.4089, 0.0677, 0.4763], ["O", 0.8934, 0.1168, 0.9074], ["Ba", 0.8981, 0.6392, 0.9073], ["O", 0.0404, 0.9302, 0.567], ["O", 0.8702, 0.4126, 0.5706], ["Ti", 0.8699, 0.1516, 0.2931], ["Ba", 0.6276, 0.3017, 0.3458], ["O", 0.2502, 0.5371, 0.6683], ["Ba", 0.0481, 0.9563, 0.175], ["O", 0.6712, 0.6828, 0.6576], ["O", 0.0672, 0.3229, 0.4995], ["O", 0.4932, 0.6198, 0.1029], ["O", 0.8948, 0.5683, 0.0989], ["O", 0.7917, 0.3011, 0.9809], ["O", 0.6612, 0.8042, 0.1018], ["O", 0.6745, 0.5032, 0.2867], ["O", 0.6961, 0.7406, 0.3905], ["O", 0.2823, 0.2422, 0.4035], ["O", 0.5581, 0.2302, 0.523], ["Ba", 0.5041, 0.6118, 0.3016], ["Ba", 0.6833, 0.0877, 0.6206], ["O", 0.5163, 0.7672, 0.9205], ["Ba", 0.1598, 0.7356, 0.3895], ["O", 0.474, 0.3774, 0.8883], ["O", 0.5197, 0.9719, 0.5995], ["O", 0.4429, 0.8988, 0.3439], ["Ti", 0.1502, 0.8934, 0.6436], ["Ti", 0.8384, 0.1708, 0.0259], ["O", 0.1178, 0.5444, 0.3342], ["O", 0.4079, 0.7271, 0.7012], ["Ba", 0.0816, 0.6302, 0.148], ["O", 0.4742, 0.1715, 0.2773], ["O", 0.2574, 0.3102, 0.8974], ["O", 0.9011, 0.1823, 0.6062], ["O", 0.8845, 0.6963, 0.5703], ["O", 0.1125, 0.7114, 0.9217], ["O", 0.1029, 0.9153, 0.782], ["O", 0.9621, 0.0577, 0.3429], ["O", 0.979, 0.4916, 0.7882], ["O", 0.5508, 0.4609, 0.5749], ["Ba", 0.2816, 0.1102, 0.0318], ["Ba", 0.1019, 0.3577, 0.297], ["O", 0.1822, 0.7498, 0.6041], ["O", 0.6502, 0.2947, 0.7206], ["O", 0.8845, 0.281, 0.3698], ["Ba", 0.9258, 0.0061, 0.7322], ["O", 0.6434, 0.0279, 0.8109], ["Ba", 0.3217, 0.7537, 0.0239], ["Ba", 0.1671, 0.4999, 0.8621], ["Ti", 0.9269, 0.2947, 0.513], ["Ba", 0.7491, 0.9146, 0.935], ["O", 0.4098, 0.1461, 0.8739], ["O", 0.3597, 0.6433, 0.4921], ["O", 0.4033, 0.3033, 0.6811], ["O", 0.7177, 0.0894, 0.0529], ["Ba", 0.7306, 0.4589, 0.0958], ["O", 0.2218, 0.9815, 0.3083], ["O", 0.1806, 0.9209, 0.0073], ["Ti", 0.333, 0.9062, 0.2527], ["Ba", 0.5893, 0.9907, 0.206], ["O", 0.2393, 0.5552, 0.0397]]}, "run_times": ["r²SCAN and HSE06 on the channel's crystal in our DFT code (8 atoms): 8 s on 16 vCPUs (Intel Xeon).", "melt, quench and vibrations of the glass with PET-MAD, 6 runs (92 atoms): 1,592 to 2,067 s each on 4 vCPUs (AMD EPYC).", "r²SCAN relaxation of the glass in our DFT code, 6 runs (92 atoms): 388 to 968 s each on 16 vCPUs (Intel Xeon).", "levels of the glass in our DFT code, once with HSE06 and twice with dielectric-dependent PBE0, 6 runs (92 atoms): 387 to 538 s each on 16 vCPUs (Intel Xeon).", "melt and quench of the insulator on the channel with PET-MAD, 10 runs (272 atoms): 1,308 to 2,145 s each on 16 vCPUs (AMD EPYC).", "r²SCAN relaxation of the stack in our DFT code, 10 runs (368 atoms): 304 to 616 s each on 16 vCPUs (Intel Xeon)."]}